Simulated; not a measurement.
{"formula": "PbO", "space_group": "Pbcm", "property": "thermal expansion", "method": {"name": "the quasi-harmonic approximation to first order (Grüneisen's relation), by finite displacements in r²SCAN+rVV10", "program": "The DFT code for the forces and stresses, with our own scripts for the phonons and their sums", "known_error": "In our test of r²SCAN+rVV10 on four simple layered crystals whose results were settled, none of them a halide, a metal or a magnet, the mean coefficient was up to 15% from the measured one, and an axis's up to a third."}, "notes": ["Wavevectors q are in the reciprocal axes of the conventional cell.", "The vibrations are calculated without spin–orbit coupling, which can shift them with such heavy atoms.", "The remaining notes are on the crystal's structure and ground state.", "The crystal's relaxation began in space group Pca2_1 with 8 atoms in the primitive cell, and ended within 0.03 Å of the higher symmetry of space group Pbcm.", "The gap in r²SCAN+rVV10 is typically 20 to 30% too narrow, by our tests.", "With spin–orbit coupling a gap in r²SCAN+rVV10 is usually too narrow, so it needn't be nearer the real one than the gap without."], "caution": "Some of these results are doubtful; see the notes after them.", "values": {"mean_linear_expansion_at_300_K_1e-6_per_K": null}, "structure": {"cell": {"a": 5.93, "b": 5.508, "c": 4.706}, "sites": [["Pb", "4d", 0.2298, 0.0109, 0.25], ["O", "4d", 0.1329, 0.407, 0.25]], "relaxed_in": "r²SCAN+rVV10", "starting_structure": "a calculated one from the Materials Project"}, "ground_state": {"method": "r²SCAN+rVV10", "program": "dft", "energy_above_hull_meV_per_atom": 0, "magnetic_order": "none"}, "notes_on_the_results": {"notes": ["The expansion isn't settled, since its modes vary too much over the zone: a set of wavevectors and a finer one give mean linear coefficients of 17.3 and 15.0 × 10⁻⁶/K, and differ by up to 3.9 along an axis. Also, at the wavevectors that were sampled some modes change so steeply with strain that by 300 K the terms which this first-order theory leaves out are large. The mode most at fault lies at 5 cm⁻¹, with 93% of its kinetic energy on Pb, and has a Grüneisen parameter of 58.7. It is an interpolated one, so the fault may be the interpolation's, and not the crystal's. Taken at face value it gives a mean linear coefficient of 15.0 × 10⁻⁶/K. The numbers that follow may be far off, and aren't counted as results. The phonons are frozen waves at the 9 distinct wavevectors of a superlattice 14.5 Å across, in supercells of up to 32 atoms, with the crystal pulled and pushed by up to 0.8%. The modes that bend and part the layers lie in a small part of the zone, so our own scripts interpolate the force constants to a dense mesh, leaving out the long-range field of any polar mode. A superlattice 11.9 Å across was passed over, since some of its modes change too steeply with strain. As a check, a set that samples the zone more coarsely (the 8 distinct wavevectors of a superlattice 9.4 Å across, in supercells of up to 16 atoms) gives a mean coefficient of 17.3 × 10⁻⁶/K and a mean Grüneisen parameter of 0.66, both at 300 K. Along an axis the two sets' coefficients differ by up to 3.9 × 10⁻⁶/K.", "At 300 K the mean linear coefficient is 15.0 × 10⁻⁶/K: 8.5 along a, 4.4 along b and 32.2 along c. The mean coefficient is 12.5 at 100 K, 14.4 at 200 K, 15.3 at 400 K and 15.4 at 500 K. By 700 K its length along an axis has changed by over 1.7%, beyond which this first-order theory isn't trusted. At face value, and if the crystal stays solid, it gives 15.5 at 700 K, 15.6 at 1000 K, 15.6 at 1300 K and an average of 15.5 from 300 to 1000 K, which isn't counted as a result. The modes and the stiffness are kept as at 0 K, so above 300 K a real crystal's coefficient usually rises further than these do.", "At 300 K the coefficient is the mean Grüneisen parameter, 0.57, times the heat capacity, 1.91 J/(K cm³), over three times the bulk modulus, 24.3 GPa by Reuss's bound, all at the volume that zero-point motion gives at 0 K. The first two multiply to the thermal pressure coefficient, by which the pressure rises at fixed volume: 1.10 MPa/K. The full quasi-harmonic approximation, which lets the crystal soften as it swells, runs away by 300 K. Here the full approximation takes each frequency as a straight line in the strain. In our test on seven cubic crystals, a fifth to a third of its rise over the first-order value came from that simplification.", "The lower half of the modes, at 79 cm⁻¹ on average and with 95% of their kinetic energy on Pb, have a Grüneisen parameter of 0.83, and add 12.1 × 10⁻⁶/K to the mean coefficient. For the upper half (349 cm⁻¹, 95% on O) those are 0.25 and 2.9. In the coarser set of wavevectors the parameters differ from these by up to 0.15, and the frequencies by up to 1%. Modes with a negative Grüneisen parameter cancel under 1% of what the rest adds. In the coarser set that share is 1%.", "If the cell were held, the thermal pressure would grow by 0.77 along a, 1.29 along b and 3.78 along c, in MPa/K. The compliances that turn that into strain, at the volume of 0 K, are S₁₁ = 28.5, S₂₂ = 25.5, S₃₃ = 11.5, S₁₂ = −2.37, S₁₃ = −2.73 and S₂₃ = −7.07 per TPa.", "Zero-point motion changes the static crystal's volume by +0.35%, and warming to 300 K by a further +1.12%, which makes 19.50 Å³ per atom. That takes the bulk modulus from the static crystal's 24.8 GPa to 22.2. The heat capacity at 300 K is 22.2 J/(K·mol of atoms) at constant volume, and 22.3 at constant pressure.", "The calculated modes' frequencies follow, in cm⁻¹ at the volume of 0 K, with each one's Grüneisen parameter under an even pressure in brackets. At Γ: 55 (1.00), 60 (0.77), 61 (4.82), 66 (1.02), 72 (0.09), 88 (0.91), 90 (0.33), 103 (0.14), 129 (0.18), 147 (0.29), 228 (0.78), 290 (0.06), 292 (−0.12), 299 (0.11), 329 (0.26), 357 (0.34), 360 (0.01), 362 (0.22), 400 (0.11), 432 (−0.27), 444 (−0.48). At q = (1/2, 0, 0): 10 (4.59), 20 (3.16), 36 (5.48), 51 (0.51), 66 (4.45), 68 (1.49), 69 (1.39), 71 (−0.07), 85 (0.67), 90 (0.46), 100 (0.11), 127 (0.05), 145 (0.20), 221 (0.69), 293 (0.11), 299 (−0.16), 301 (0.15), 324 (0.22), 350 (0.27), 365 (0.25), 387 (0.38), 405 (0.22), 444 (0.02), 533 (0.03). At q = (0, 1/2, 0): 2 × 33 (2.25), 2 × 46 (1.52), 2 × 68 (0.88), 2 × 75 (0.74), 2 × 90 (0.22), 2 × 139 (0.23), 2 × 147 (0.97), 2 × 320 (0.30), 2 × 332 (0.29), 2 × 336 (0.13), 2 × 426 (−0.10), 2 × 469 (−0.01). At q = (1/2, 1/2, 0): 2 × 40 (2.74), 2 × 50 (1.97), 2 × 72 (0.48), 2 × 73 (1.34), 2 × 86 (−0.02), 2 × 137 (0.25), 2 × 148 (0.97), 2 × 319 (0.36), 2 × 327 (0.24), 2 × 351 (0.37), 2 × 441 (0.05), 2 × 461 (0.14). At q = (1/4, 1/4, 1/4): 30 (0.68), 34 (2.23), 53 (0.52), 58 (0.96), 63 (0.94), 66 (0.52), 80 (0.23), 94 (0.17), 101 (0.59), 103 (0.89), 132 (0.22), 142 (0.27), 242 (0.47), 254 (0.31), 277 (0.47), 282 (0.37), 300 (0.40), 340 (0.28), 349 (0.14), 380 (0.25), 425 (−0.06), 426 (0.11), 454 (−0.07), 492 (0.06). At q = (0, 0, 1/2): 2 × 47 (1.28), 2 × 64 (0.46), 2 × 80 (0.68), 2 × 91 (0.46), 2 × 121 (−0.02), 2 × 128 (0.34), 2 × 245 (0.31), 2 × 288 (0.51), 2 × 334 (0.14), 2 × 372 (0.00), 2 × 409 (0.15), 2 × 453 (−0.21). At q = (1/2, 0, 1/2): 2 × 44 (1.24), 2 × 62 (0.58), 2 × 71 (0.07), 2 × 95 (0.77), 2 × 120 (0.02), 2 × 131 (0.53), 2 × 247 (0.39), 2 × 288 (0.50), 2 × 337 (0.25), 2 × 370 (0.01), 2 × 413 (0.30), 2 × 482 (−0.01). At q = (0, 1/2, 1/2): 4 × 44 (0.30), 4 × 78 (0.55), 4 × 131 (0.42), 4 × 277 (0.46), 4 × 337 (0.28), 4 × 465 (−0.01). At q = (1/2, 1/2, 1/2): 4 × 42 (0.12), 4 × 75 (0.27), 4 × 134 (0.65), 4 × 279 (0.54), 4 × 339 (0.32), 4 × 472 (0.10).", "In DFT the crystal has no imaginary mode at the wavevectors that were calculated for these numbers, at the volume that it has at rest. But in the learned potentials PET-OMAD and PET-MAD, which relax the structure in place of DFT, the crystal has imaginary modes of 14i and 17i cm⁻¹ at rest or under a slight strain. None of the distortions that DFT tried, which a separate search in learned potentials chose and which were frozen in with nothing relaxed, lowers its energy by as much as 0.3 meV per atom. If it has a very soft mode after all, so few wavevectors miss what that adds. Left out are defects, melting and other changes of phase, and any anharmonicity beyond the modes' shift with strain.", "In its harmonic spectrum, by frozen waves, a mode at Γ or on the zone's boundary is too soft, beside the calculation's noise, to be sure of its frequency or that it's real."]}, "run_times": {"this_property": ["The learned potential PET-OMAD, relaxation, and quasi-harmonic phonons in supercells (8-atom unit cell): 71 s on 4 vCPUs (Intel Xeon).", "The learned potential PET-MAD, relaxation, and quasi-harmonic phonons in supercells (8-atom unit cell): 82 s on 4 vCPUs (Intel Xeon).", "The learned potential PET-OMat, relaxation and elastic constants (8 atoms): 10 s on 4 vCPUs (AMD EPYC).", "The learned potential PET-MAD, search for soft phonons and shears in small supercells, with nothing relaxed (8-atom unit cell, 15 irreducible q-points): 31 s on 4 vCPUs (AMD EPYC).", "The learned potential PET-OMat, search for soft phonons and shears in small supercells, with nothing relaxed (8-atom unit cell, 15 irreducible q-points): 26 s on 4 vCPUs (AMD EPYC).", "r²SCAN+rVV10 single point, 76 runs: from 8 s (8 atoms, 160 k-points) to 38 s (16 atoms, 120 k-points) on 4 vCPUs, summing to 21 min.", "r²SCAN+rVV10 single point, 303 runs: from 7 s (16 atoms, 72 k-points) to 76 s (32 atoms, 45 k-points) on 16 vCPUs, summing to 1.8 h.", "Together these used 31 vCPU-hours."]}}